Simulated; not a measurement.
{"what": "the Si 2p and O 1s XPS lines at a defect", "defect": "a dangling bond on Si, backed by three O", "place": "3.6 Å into the amorphous SiO₂ from interface 2, stretched Si(001) under SiO₂", "stack": "SiO₂ on stretched Si(001)", "model": "The clean cell has 208 atoms and is 11.1 × 11.1 Å in the plane. It repeats 18 Å of Si and 12 Å of amorphous SiO₂, with no vacuum. In the plane the Si is stretched by 1.5% from r²SCAN's lattice constant (a = 5.444 Å), and the oxide with it. The film is one small, fully bonded network of about 2.1 g/cm³, which stands in for the glass. The channel's atoms with one, two and three bonds to O number 2, 5 and 2 at interface 1, and 2, 5 and 0 at interface 2. The cell has the bonds of a model of SiO₂ on Si(001). That is one of 48 networks that were annealed by switching bonds under a model of springs, with six H atoms on chosen sorts of site. The learned potential PET-MAD relaxed the lowest, and r²SCAN chose among eight for a low energy, a clean gap, a small field in the channel and a usual density. The cell was aged until 47 anneals and pushes with PET-MAD proposed nothing that r²SCAN put 0.01 eV lower. r²SCAN then relaxed its atoms and its period. A real interface has many local structures, and this is only one. The disorder of so small a cell leaves a built-in field of about 0.5 V/nm in the film, in HSE06, which shifts its levels with depth.", "method": "XPS binding energies by ΔSCF in VASP 6.6.1, with plane waves to 420 eV and PAW potentials, in the screened hybrid HSE06, the meta-GGA r²SCAN and the GGA PBEsol, each self-consistent. A binding energy is the total energy with one core electron taken from one atom, less the ground state's, with the atoms held. The valence electrons relax about the hole. The hole is spherical and has no spin, and the other core electrons are frozen, so there are no multiplets, spin–orbit splittings, satellites or widths. The structures were relaxed beforehand in our DFT code's HSE06. The runs have the one k-point (¼, ¼, ¼). The electron leaves the cell, and the hole's periodic images are removed by this study's own solution of Komsa and Pasquarello's model, with the layers' calculated optical permittivities. That leaves a lone hole at its nearest interface, with the thick layer on each side going on for ever, and with any layer of under 8.5 Å between them as it is. No layer has free carriers. The defect has the lowest form that a search found near its site, from starts that were built by rule or proposed by learned potentials. It's named as it was built, and its bonds show what it became. Only a few of the added and near atoms have a hole. Most near ones were picked for a bond to an added atom or for the largest change of their potential in our DFT code, so they aren't typical. Each charge has the spin that a search for lower electronic states found in our DFT code, and keeps it with the hole. Of the charges that stayed at the defect, those given are up to three that HSE06 has lowest as the Fermi level crosses the gap of Si, with the one at its top, and the neutral one of a bare O vacancy. None under −4 was tried, and those over +4 only for some impurities and added protons. The defect's own images are removed by that model too, with static permittivities, and its cell is lined up with the clean stack at the far atoms. The PAW files are H, O and Si_GW. VASP's warning from BRMIX comes once, as a charged cell's run starts from neutral atoms' densities, and is harmless there. Where mixing didn't settle, a run went on by direct minimisation, and any error from FEXCP is that first try's.", "known_errors": "Against measurements, this study's HSE06 values (r²SCAN's at metals) were off on average by 0.32 eV (28.4%) in 55 shifts of atoms at interfaces or defects (with the right sign in 50 of the 51 of 0.3 eV or more), 0.33 eV (12.1%) in 16 shifts between layers (with the right sign in 16 of the 16 of 0.3 eV or more) and 0.42 eV (42% of a typical shift of 1 eV) in 38 lines counted from another element's or from a metal's Fermi level. Our marks are 25% with nine right signs in ten for each of the first two groups, and 0.5 eV for the third. By those, the first misses. Without GeO₂'s values, whose miss led us to change Ge's PAW file, the first group was 0.29 eV (26.6%) off, and the first misses. 49 more measured values have no calculated one. A measured peak's assignment to a bonding is itself often inferred, and some were measured on another shell, as Ga's and Ge's 3d. Of the shifts in the first two groups, Si's 36 were 0.20 eV (10.8%) off; O's 12 were 0.50 eV (32.1%) off. As a test of the frozen core, HSE06's shifts between gas molecules were set against all-electron ΔSCF in PySCF: Si 2p was, on average over 5 shifts, 0.26 eV (12%) too large; O 1s was, on average over 15 shifts, 0.02 eV (1%) off. In r²SCAN, a cell of twice the area moved six shifts in three clean stacks by up to 0.04 eV (4% of a shift of 1 eV), and a 4 × 4 mesh of k-points by up to 0.01. A shift between two layers includes this model's interface dipole. Its error can only be judged from the band offsets, which have the functional's own error too. Over this study's defects the size checks average 0.02, 0.03 and 0.07 eV at charges 0, ±1 and ±2 (about 9, 3 and 6% of the initial-state changes), though far-reaching forms have none. At ±3 and ±4, where few have one, the correction for the defect's images averages 0.4 eV (25%). No higher charge has one, so those are the least sure. ", "notes": ["An unpaired electron splits the lines of the atoms that it lies on, and the values are of the mean.", "No value is given where it wasn't run, as r²SCAN's hole had drawn electrons into an empty level. That is so in HSE06 for Si112 in charge 0.", "No value is given where the hole pulls an empty level under the filled ones, and draws electrons into it, which sudden photoemission need not do. That is so in r²SCAN and PBEsol for Si112 in charge 0 and O151 in charge 0.", "No value is given where a run didn't converge or gave no result. That is so in HSE06 for O151 in charge 0."], "conventions": "A shift is positive where the binding energy is higher, and counts from a layer's mean line in the clean stack: Si 2p from that of the Si and O 1s from that of the amorphous SiO₂. A mean line is that of the layer's regular inner atoms, with their mean initial state and the mean screening of up to three of them. A shift's initial-state part is that of the core's Kohn–Sham level in the ground state, and its final-state part is the rest, which comes from how the hole is screened. Each binding energy is calculated as a difference from the same line in a gas, and put on an absolute scale by the measured Si 2p at 107.3 eV in SiH₄ (as given in Ozaki, arXiv:1607.05544, 2016) and O 1s at 539.9 eV in H₂O (as given in Huang, J. Chem. Theory Comput., 20, 7990, 2024). A shift uses no measured value. The valence edge of Si is its bulk's, at the layer's middle in the clean stack, in each functional's own bands, and a crystal's includes spin–orbit coupling. Its distance from this cell's last filled level is our DFT code's, with r²SCAN's for PBEsol. A measurement from the Fermi level is higher by that level's height over the edge. An IAO charge is an atom's charge in our DFT code's intrinsic atomic orbitals, in HSE06, without the hole. Atoms keep their numbers in the clean stack. A depth counts from the plane that divides two layers, which an interface's own atoms can lie on either side of. Both interfaces are stretched Si(001) under SiO₂. Added atoms follow the last. A change is an atom's binding energy with the defect, less its own in the clean stack. Places in Å count from the defect's centre, with z across the layers. A size check is what a cell of twice the area, relaxed again, would add to a line's initial-state part, going by the potential at that atom in our DFT code's HSE06. The values don't include it.", "mean_lines_of_the_clean_stack": [{"line": "Si 2p", "layer": "Si", "inner_atoms": 72, "of_which_a_hole_counts_in_the_mean": 1, "shift_eV": "the zero", "Si 2p binding energy from the valence edge of Si, eV": {"HSE06": 99.3, "r²SCAN": 99.43, "PBEsol": 99.75}, "standard_deviation_of_their_initial_state_shifts_in_PBEsol_eV": 0.08, "slope_of_the_layer's_initial_state_shifts_along_z_in_PBEsol_eV_per_nm": -0.02, "part of the line that is screening by the other layers, in the continuum model, eV": 0.02}, {"line": "Si 2p", "layer": "amorphous SiO₂", "inner_atoms": 16, "of_which_a_hole_counts_in_the_mean": 3, "shift_eV": {"HSE06": 4.2, "r²SCAN": 4.31, "PBEsol": 3.92}, "Si 2p binding energy from the valence edge of Si, eV": {"HSE06": 103.5, "r²SCAN": 103.74, "PBEsol": 103.68}, "standard_deviation_of_their_initial_state_shifts_in_PBEsol_eV": 0.25, "slope_of_the_layer's_initial_state_shifts_along_z_in_PBEsol_eV_per_nm": 0.74, "part of the line that is screening by the other layers, in the continuum model, eV": -0.21}, {"line": "O 1s", "layer": "amorphous SiO₂", "inner_atoms": 26, "of_which_a_hole_counts_in_the_mean": 3, "shift_eV": "the zero", "O 1s binding energy from the valence edge of Si, eV": {"HSE06": 532.43, "r²SCAN": 532.73, "PBEsol": 532.91}, "standard_deviation_of_their_initial_state_shifts_in_PBEsol_eV": 0.16, "slope_of_the_layer's_initial_state_shifts_along_z_in_PBEsol_eV_per_nm": 0.74, "part of the line that is screening by the other layers, in the continuum model, eV": -0.24}], "the_same_atoms_in_the_clean_stack": [{"atom": "Si112", "place": "3.6 Å into the amorphous SiO₂ from interface 2", "bonds_angstrom": {"H113": 1.467, "O195": 1.619, "O199": 1.629, "O151": 1.644}, "iao_charge": 1.59, "Si 2p shift, eV": {"HSE06": 3.69, "r²SCAN": 3.79, "PBEsol": 3.44}, "parts_of_PBEsol's_shift_eV": {"initial_state": 1.14, "final_state": 2.3}}, {"atom": "O151", "place": "2.9 Å into the amorphous SiO₂ from interface 2", "bonds_angstrom": {"Si130": 1.626, "Si112": 1.644}, "bond_angles_degrees": [135], "iao_charge": -0.92, "O 1s shift, eV": {"HSE06": -0.19, "r²SCAN": -0.19, "PBEsol": -0.18}, "parts_of_PBEsol's_shift_eV": {"initial_state": 0.02, "final_state": -0.2}}], "with_the_defect": [{"charge": "0", "net_spin_moment_mu_B": 1, "hirshfeld_spins_in_dft's_HSE06": {"Si112": 0.7}, "Fermi levels at which our DFT code's HSE06 has it lowest of the charges that stayed at the defect, in eV over the valence edge of Si where that layer comes nearest, in a gap of 0.88 eV": [0.0, 0.88], "place": "3.6 Å into the amorphous SiO₂ from interface 2", "atoms_with_a_hole": [{"atom": "Si112", "which": "0.0 Å from the defect's centre", "place": "3.6 Å into the amorphous SiO₂ from interface 2", "bonds_angstrom": {"O195": 1.626, "O199": 1.636, "O151": 1.653}, "bond_angles_degrees": [106, 110, 114], "iao_charge": 1.4, "size_check_eV": 0.0}, {"atom": "O151", "which": "1.7 Å from the defect's centre", "place": "2.9 Å into the amorphous SiO₂ from interface 2", "bonds_angstrom": {"Si130": 1.63, "Si112": 1.653}, "bond_angles_degrees": [135], "iao_charge": -0.91, "size_check_eV": 0.0}], "near_atoms_angstrom": {"Si112": [0.0, 0.0, 0.0], "O195": [-0.8, -0.89, -1.1], "O199": [-1.05, 0.58, 1.11], "O151": [1.15, -1.01, 0.62], "Si130": [2.47, -1.75, 0.01], "Si121": [-1.53, -1.39, -2.45], "Si129": [-2.02, 1.42, 2.11], "O143": [3.39, -0.58, -0.66], "O164": [1.97, -2.84, -1.08], "O145": [-1.43, -0.24, -3.58], "O160": [-0.8, -2.71, 2.89], "O205": [1.2, -1.02, 3.75], "O189": [-2.68, 2.74, 1.4], "O154": [-1.2, 1.9, 3.42], "O176": [-3.06, -1.71, -2.11], "O147": [-0.85, -2.73, -3.03], "O185": [-3.13, 0.41, 2.73]}, "PBEsol's initial-state changes of the near atoms' lines, with no hole, eV": {"Si112 2p": 0.27, "O195 1s": 0.11, "O199 1s": 0.11, "O151 1s": 0.12, "Si130 2p": 0.02, "Si121 2p": 0.02, "Si129 2p": 0.02, "O143 1s": 0.0, "O164 1s": 0.01, "O145 1s": 0.01, "O160 1s": 0.0, "O205 1s": -0.01, "O189 1s": 0.01, "O154 1s": 0.01, "O176 1s": 0.01, "O147 1s": 0.01, "O185 1s": 0.0}}], "median minutes for one hole on 32 CPUs, with each functional starting from the last one's orbitals": {"PBEsol": 2.6, "r²SCAN": 3.0, "HSE06": 9.3}, "run_times": ["single points of the ground state in VASP, in PBEsol, then r²SCAN, then HSE06, 2 runs (207 to 208 atoms): 1,031 to 3,345 s each on 32 vCPUs (AMD EPYC, Intel Xeon).", "single points with a core hole in VASP, in PBEsol, then r²SCAN, then HSE06, 10 runs (207 to 208 atoms): 694 to 8,198 s each on 32 vCPUs (AMD EPYC, Intel Xeon).", "single points with a core hole in VASP, in PBEsol, then r²SCAN (207 atoms): 725 s on 32 vCPUs (AMD EPYC)."]}